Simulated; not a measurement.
{"formula": "La2ZnTiO6", "space_group": "R-3", "property": "refractive index and optical absorption", "method": {"name": "r²SCAN by independent particles, moved to HSE06's gap, without excitons, local fields, phonons or spin–orbit coupling", "program": "dft", "known_error": "In our tests on 54 crystals with direct gaps over 1.2 eV, it missed the refractive index measured below the gap by 3% on average, while Abbe numbers were about a quarter too high, and absorption near the edge was often only half the measured."}, "notes": ["r²SCAN misplaces the f levels of La, so the transitions from or to them are unreliable.", "The onsets share the error of HSE06's gap. In our tests on 35 oxides of early transition metals to which it gave over 4 eV, HSE06's gap was always wider than the measured one, mostly an edge of absorption, by 1.0 eV on average.", "Coordinates of k are in the reciprocal axes of the conventional cell.", "The remaining notes are on the crystal's structure and ground state.", "In a wide-gap oxide of Ti, V, Nb, Ta, Mo or W, the gap in r²SCAN is typically 0 to 15% below the measured edge of absorption, by our tests."], "values": {"refractive_index_at_long_wavelengths": 2.15, "electronic_permittivity": 4.64, "refractive_index_at_589_nm": 2.2, "refractive_index_at_589_nm_by_polarisation": {"across c": 2.23, "along c": 2.16}, "birefringence_at_long_wavelengths": 0.063, "birefringence_at_589_nm": 0.066, "abbe_number": 33, "onset_of_direct_absorption_at_1_per_μm_eV": 4.86, "onset_above_band_gap_eV": 0.01, "onset_of_direct_absorption_at_10_per_μm_eV": 4.97, "direct_absorption_at_589_nm_per_μm": 0, "efficiency_of_an_ideal_solar_cell_0.5_μm_thick_by_direct_absorption_percent": 0.0}, "structure": {"cell": {"a": 5.623, "c": 13.456}, "sites": [["La", "6c", 0, 0, 0.2498], ["Zn", "3a", 0, 0, 0], ["Ti", "3b", 0, 0, 0.5], ["O", "18f", 0.0134, 0.432, 0.2485]], "relaxed_in": "r²SCAN", "starting_structure": "a calculated one from the Alexandria database"}, "ground_state": {"method": "r²SCAN", "program": "dft", "energy_above_hull_meV_per_atom": 10, "magnetic_order": "none"}, "notes_on_the_results": {"notes": ["Every transition is moved up by 1.39 eV, which makes the least direct gap 4.85 eV, as in HSE06. That is also its band gap.", "The transition across r²SCAN's least direct gap, at the zone-boundary point k = (0.5, 0, 0.5), is weak: its Kane energy 2|p|²/m is 0.39 eV, as a mean over polarisations (0.53 across c and 0.11 along c). The first transition at that point whose mean Kane energy is 1 eV or more lies 1.49 eV higher.", "The polarisations' onsets lie close together: their spread, from where one reaches 1 per μm to where all do, is 0.03 eV.", "Up to 12 eV, the mean ε₂, smoothed by 0.1 eV, has peaks of 2.1 at 5.4 eV, 6.5 at 6.6 eV, 6.9 at 7.7 eV and 6.3 at 8.9 eV.", "The remaining notes are on the crystal's structure and ground state.", "The crystal lies 10 meV per atom above another structure of this formula, a measured one (COD 2100561) in space group P2_1/c."]}, "run_times": {"this_property": ["HSE06 single point with band energies (10 atoms, 50 k-points, bands at 3 k-points): 14 s on 16 vCPUs (AMD EPYC).", "r²SCAN single point with independent-particle optics (10 atoms, 5×5×5 k-mesh, 99 bands, k·p interpolation between the k-points): 41 s on 4 vCPUs (AMD EPYC).", "r²SCAN single point with independent-particle optics (10 atoms, 5×5×5 k-mesh, 1 k-point for the optics, 45 empty bands): 10 s on 4 vCPUs (AMD EPYC).", "Together these used 7.1 vCPU-minutes."]}}